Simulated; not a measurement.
{"formula": "LaAu4Al8Si", "space_group": "P4mm", "property": "orbital make-up of the electronic states", "method": {"name": "r²SCAN, with Löwdin's projections of the states", "program": "our DFT code", "known_error": "In our tests on 61 crystals, our DFT code and VASP agreed within 0.05 eV on a centre and 1 point on a share nine times in ten, but another choice of orbitals often changes a share by 10 to 60% of itself, and typically moves a centre by 0.1 eV, or by 0.3 for an early metal's d and 0.7 for a metal's p."}, "notes": ["Our DFT code projects the states on free atoms' orbitals, made orthogonal by Löwdin's method, and our own script averages over energy, so counts and shares are approximate.", "A shell's centre is the mean energy of the middle 80% of its filled states, over all its element's atoms, and its marks are the means around their 10% and 90% points. Its count includes its share of the bonds, so a formally empty shell has one too.", "Energies are from the Fermi level, and states are counted down to −12 eV, or −17 for La 5d, Al 3p and Si 3p. A shell may have gaps between its marks, so its centre is a mean and needn't be a level. Weight in a distant band can pull a mark far out, and the centre too.", "Densities of states are of both spins, and are converged to about 5%, except beside narrow peaks and in dips. Those at the Fermi level are averaged over about 0.1 eV, so beside a steep edge they take in its tail.", "The rest of the states lies in shells that aren't named, such as most elements' outer s, or in no orbital, as between the atoms. Most metals' empty p shells aren't projected on, so their neighbours' counts and shares take in part of that weight.", "The d shell of La is wide enough to take in part of the neighbours' states, so its weight in the filled states and at the Fermi level can be too high.", "The f shell of La is empty in the free atom, so its count is mixed in from other states, and its weight in the filled states and at the Fermi level depends much on the projection.", "These states are calculated without spin–orbit coupling, which would split Au 5d."], "values": {"filled_shells": {"La 5d": {"electrons_per_atom": 2.3, "centre_eV": -2.75, "lower_mark_eV": -7.4, "upper_mark_eV": -0.4}, "La 4f": {"electrons_per_atom": 0.2, "centre_eV": -1.88, "lower_mark_eV": -5.7, "upper_mark_eV": -0.2}, "Au 5d": {"electrons_per_atom": 9.5, "centre_eV": -6.22, "lower_mark_eV": -7.3, "upper_mark_eV": -4.9}, "Al 3p": {"electrons_per_atom": 2.2, "centre_eV": -3.87, "lower_mark_eV": -8.3, "upper_mark_eV": -0.7}, "Si 3p": {"electrons_per_atom": 3.0, "centre_eV": -3.51, "lower_mark_eV": -6.8, "upper_mark_eV": -1.0}}, "states_at_the_fermi_level_per_eV_per_atom": 0.27, "mean_states_per_eV_per_atom_in_ranges_from_the_fermi_level": {"−1.5 to 0 eV": 0.35, "−0.3 to 0 eV": 0.29, "0 to 0.3 eV": 0.26, "0 to 1.5 eV": 0.23}, "shares_at_the_fermi_level_percent": {"Al 3p": 48, "La 5d": 16, "Si 3p": 5, "Au 5d": 5, "La 4f": 3, "the rest": 23}, "states_at_the_fermi_level_per_eV_per_atom_of_its_element": {"La 5d": 0.59, "La 4f": 0.12, "Au 5d": 0.045, "Al 3p": 0.23, "Si 3p": 0.2}}, "structure": {"cell": {"a": 4.289, "c": 14.256}, "sites": [["La", "1a", 0, 0, 0], ["Au", "1a", 0, 0, 0.2778], ["Au", "1a", 0, 0, 0.6961], ["Au", "1b", 0.5, 0.5, 0.4878], ["Au", "1b", 0.5, 0.5, 0.902], ["Al", "2c", 0.5, 0, 0.18], ["Al", "2c", 0.5, 0, 0.3839], ["Al", "2c", 0.5, 0, 0.593], ["Al", "2c", 0.5, 0, 0.8004], ["Si", "1b", 0.5, 0.5, 0.0746]], "relaxed_in": "r²SCAN", "starting_structure": "a calculated one, made by putting other elements into a structure from the Materials Project or the Crystallography Open Database and relaxing it with the learned potential PET-OMat"}, "ground_state": {"method": "r²SCAN", "program": "our DFT code", "energy_above_hull_meV_per_atom": 12, "magnetic_order": "none"}, "notes_on_the_results": {"notes": ["Within 1.5 eV of the Fermi level the density of states, per eV and atom and averaged over about 0.1 eV, is highest (0.42) at the lower end of that range. Within 1.5 eV of the Fermi level it is lowest (0.14) at +0.80 eV.", "The remaining notes are on the crystal's structure and ground state.", "The crystal lies 12 meV per atom above another structure of this formula, one built by analogy with a form of SmAu₄Al₈Si, in space group I4/mmm."]}, "run_times": {"this_property": ["Our DFT code, r²SCAN single point with density of states (14 atoms, 192 k-points, 1,125-point k-mesh for the density of states): 31 s on 16 vCPUs (AMD EPYC)."]}}